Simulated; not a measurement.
{"formula": "Ba7AgSb2O2", "space_group": "I4/mmm", "property": "magnetic moments under pressure", "method": {"name": "r²SCAN+rVV10, from cells of slightly less and more volume with the shape and atoms relaxed, at 0 K", "program": "dft", "known_error": "In our tests of r²SCAN on three strongly magnetic metals, the net moment's fall with pressure was within 12% of the measured one in two of them, but three times too small in YFe₂, and in 29 crystals whose d ln m/d ln V was 1 or more, another meta-GGA found no magnetic order in half, and typically differed by a factor of two in the rest."}, "notes": ["The values leave out spin–orbit coupling.", "The remaining notes are on the crystal's structure and ground state.", "r²SCAN+rVV10 can give a metal moments that are too large, or that the real one lacks, and can choose the wrong order."], "caution": "The crystal's structure or ground state is in some doubt; see the notes after the results.", "values": {"log_moment_slope_with_log_volume": -0.02, "hydrostatic_bulk_modulus_GPa": 36.5}, "structure": {"cell": {"a": 5.314, "c": 29.041}, "sites": [["Ba", "2a", 0, 0, 0], ["Ba", "4e", 0, 0, 0.2007], ["Ba", "8g", 0, 0.5, 0.096], ["Ag", "2b", 0, 0, 0.5], ["Sb", "4e", 0, 0, 0.3209], ["O", "4e", 0, 0, 0.096]], "relaxed_in": "r²SCAN+rVV10", "starting_structure": "a calculated one from the Alexandria database"}, "ground_state": {"method": "r²SCAN+rVV10", "program": "dft", "energy_above_hull_meV_per_atom": 41, "magnetic_order": "antiferromagnetic"}, "notes_on_the_results": {"notes": ["With 2% less and more volume (steps of 0.02 in ln V), and the shape and atoms relaxed, in the same magnetic order, the pressure changes by +0.76 and −0.70 GPa, which is a bulk modulus of 36.5 GPa. Each 1% of volume changes a by 0.28% and c by 0.44%.", "The integral of the spin density's size, which is 0.16 μB per atom, changes by +0.04% when squeezed and by −0.05% when stretched, so d ln m/d ln V is −0.02.", "The remaining notes are on the crystal's structure and ground state.", "In its magnetic order, a distortion strains the crystal by up to 0.4% and shifts atoms by up to 0.03 Å, which is averaged out in the structure that is given.", "The ground state's bands, in r²SCAN+rVV10, touch or overlap only slightly, and that functional can close a real gap."]}, "run_times": {"this_property": ["r²SCAN+rVV10 relaxation in a fixed cell, 9 runs (24 atoms, 144 k-points, spin-polarised): from 96 s (3 steps) to 6.2 min (4 steps) on 16 vCPUs, summing to 37 min."]}}